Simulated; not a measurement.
{"material": "amorphous SiO₂/largely crystalline HfO₂ with an oxide layer of 75% Al and 25% Ho", "family": "dipole layers between amorphous silica and largely crystalline hafnia", "design": {"dopant": "Al", "codopant": "Ho", "share": 25}, "added_cations_1e14_per_cm2": {"Al": 5.44, "Ho": 1.81}, "method": "Learned potentials made this structure. NEP89 quenched the two films, and PET-MAD relaxed them, and then, with every mass set to 25 u, melted the middle of the stack at 5000 K, held it at 3200 K for 4.5 ps, cooled it to 1400 K in 9 ps and then to 100 K, and relaxed it. r²SCAN in our DFT code at 500 eV (PAW, Γ point, dipole correction) then relaxed it for up to 12 steps, towards 0.12 eV/Å. Atoms tagged 0 stayed where the potentials put them, and those tagged 2 moved as one body. The undoped stacks' and crystalline oxides' values were calculated beforehand in our DFT code, with the same PAW files. A threshold shift is the vacuum step of a blank, which is the same stack with a layer of HfO₂, less this stack's. The learned potential is poor for open 4f shells, so it melted Y in place of Ho, and only the DFT relaxation tells the two apart. There Ho is trivalent, with its 4f electrons held in the core, so their levels are left out of the gap.", "check_against_measurements": "This method missed its check: for six elements, differences between mean shifts were 0.32 V off, where 0.25 was allowed and predicting no change gives 0.44. That supports a large change's direction, and not its size. The other quantities are unchecked. Measured with Al alone, in other stacks: +40 mV for each 10¹⁴/cm² (Suarez-Segovia et al., IEEE Electron Device Letters), and +0.12 V for 0.56 nm of its oxide (Zheng et al., IEEE Transactions on Electron Devices, 2022). No measured shift was compared for Ho.", "limits": "There is no silicon channel, gate metal or fixed charge, and the layer was put at the interface by hand. The potentials have no explicit long-range electrostatics. PET-MAD's energies favour large dipoles more than r²SCAN's do, so it probably exaggerates differences between layers. The slab's free faces can set its gap. The melt's height is fixed by an assumed volume for each oxide, which the added thickness mostly repeats.", "note": "This is one small glass. Its step scatters from glass to glass by 0.6 to 1.2 V, depending on the layer, so only the mean of many is a prediction. A state's shares are as our DFT code divides it among the atoms, and another division would give other shares.", "caution": "Some of these results are doubtful; see the notes after them.", "zero_of_the_shifts": "The blank only adds HfO₂ to HfO₂, which should shift nothing, yet its vacuum step lies 0.26 ± 0.05 V from that of the stack with no layer, for an unknown cause. So the zero of these shifts is unsure by about that much, and those from the blank were mostly more negative than the measured ones.", "threshold_shift_of_all_cells_V": {"mean": 0.084, "standard_error": 0.072, "cells": 127, "mean_from_the_stack_with_no_layer": 0.348}, "r2SCAN": {"vacuum_step_hafnia_less_silica_eV": -1.13, "slab_gap_eV": 4.096, "highest_filled_state_shares": {"O": 0.95, "Si": 0.0, "Hf": 0.0, "Ho": 0.0, "Al": 0.04}, "lowest_empty_state_shares": {"O": 0.4, "Si": 0.0, "Hf": 0.6, "Ho": 0.0, "Al": 0.0}, "threshold_shift_V": -0.16, "largest_force_left_eV_per_angstrom": 0.389, "dopants": {"Al": {"effective_coordination_number": 4.21, "oxygen_bond_angstrom": 1.788, "share_of_its_oxygens_on_Si": 0.42, "share_of_its_oxygens_on_Hf": 0.37}, "Ho": {"effective_coordination_number": 4.62, "oxygen_bond_angstrom": 2.222, "share_of_its_oxygens_on_Si": 0.4, "share_of_its_oxygens_on_Hf": 0.4}}, "Si_O_Si_bridges": 44, "oxygens_on_one_Si": 8, "O_O_bonds": 0}, "structure_from_the_learned_potentials": {"cell_angstrom": [10.5, 10.5, 29.0], "elements": "O O O Si O Si Si Si Si O O O Si O O Si O O Si O Si O O Si O Si O Si O Si O O O O O Si O O Si O Si O O O O O O Si O O O O O O O Si O Si Si Si Si O Si O O O O O Si O O O O Hf O Hf Hf O O O O O O O O O Hf Hf O O O Hf O Hf O O O O Hf O Hf O O O Hf O Hf Hf O O O O Hf Hf Hf O Hf Hf O Hf O O O Hf Hf Hf O O O Hf O Hf O O O O O O O O Hf O O O Ho O O Al Al O O O Al O O O Al O O O Al Al O Ho", "tags": "10100111100101111100001100001000111111010101001000010001111010110101010022122122122221112121112222212211211121221221111211112212122111212111122211111111111111111111", "positions_angstrom": [[2.408, 5.691, 10.63], [8.64, 5.703, 7.737], [1.91, 9.721, 9.299], [5.654, 4.928, 6.927], [6.681, 10.021, 9.037], [5.395, 0.429, 8.916], [8.832, 0.806, 12.337], [2.394, 7.153, 11.359], [1.558, 4.827, 9.51], [6.353, 4.644, 8.374], [8.553, 8.902, 7.619], [9.738, 1.894, 11.545], [1.719, 0.686, 8.718], [7.459, 0.645, 11.443], [6.656, 5.826, 11.382], [9.883, 8.636, 11.484], [4.348, 9.739, 8.532], [9.788, 9.923, 12.501], [2.967, 1.622, 6.149], [2.766, 3.223, 5.838], [8.082, 9.222, 9.116], [2.188, 3.916, 8.207], [7.346, 7.874, 9.834], [0.728, 2.433, 11.201], [8.873, 7.211, 5.59], [7.969, 4.474, 8.584], [9.904, 9.843, 5.578], [2.728, 4.519, 6.792], [8.32, 4.52, 12.881], [0.227, 0.651, 6.119], [0.451, 7.987, 6.959], [4.494, 1.259, 5.656], [6.578, 3.156, 11.295], [9.425, 9.317, 10.053], [8.429, 4.483, 10.115], [3.184, 8.784, 9.094], [1.461, 1.543, 10.06], [5.989, 8.075, 12.381], [8.563, 2.838, 6.196], [1.508, 2.438, 12.629], [8.208, 5.837, 6.166], [5.096, 1.127, 10.334], [2.876, 1.287, 7.743], [5.332, 1.536, 12.887], [8.455, 3.114, 7.81], [5.592, 3.574, 6.062], [1.348, 3.705, 15.053], [9.53, 8.482, 6.405], [0.432, 0.506, 7.734], [6.58, 5.996, 6.119], [1.726, 0.815, 5.457], [0.826, 7.829, 11.493], [4.114, 5.325, 7.053], [0.811, 6.047, 8.746], [7.326, 1.817, 5.781], [7.072, 7.37, 11.327], [3.874, 9.512, 13.208], [1.614, 2.304, 14.268], [4.446, 8.027, 13.27], [1.43, 6.865, 7.494], [6.114, 1.623, 11.508], [1.761, 5.754, 6.342], [7.536, 4.443, 11.494], [0.665, 3.877, 10.456], [8.563, 4.352, 5.51], [3.249, 7.033, 12.736], [5.712, 1.647, 7.894], [3.421, 8.121, 10.536], [5.797, 2.002, 6.323], [8.576, 7.714, 12.078], [2.737, 7.598, 8.124], [9.898, 2.016, 5.815], [8.307, 3.077, 21.73], [9.781, 10.076, 23.114], [6.615, 3.301, 14.805], [9.783, 3.076, 23.114], [1.944, 8.326, 22.011], [6.868, 8.218, 19.911], [0.577, 4.824, 23.482], [3.057, 6.576, 21.727], [9.777, 2.787, 17.572], [5.778, 6.578, 21.533], [8.636, 1.327, 23.543], [3.385, 4.826, 23.541], [8.305, 6.579, 21.731], [4.277, 6.515, 17.334], [5.702, 3.152, 19.428], [2.813, 8.137, 17.811], [0.576, 8.326, 23.485], [6.776, 6.196, 17.652], [5.777, 10.076, 21.534], [5.598, 9.997, 19.485], [4.454, 1.301, 19.769], [0.241, 6.615, 19.364], [0.53, 3.075, 21.526], [5.825, 1.326, 23.49], [3.059, 3.076, 21.726], [8.636, 8.328, 23.543], [4.531, 3.075, 23.117], [6.959, 1.402, 19.868], [7.194, 1.327, 22.018], [3.384, 1.327, 23.54], [4.426, 8.343, 19.202], [9.715, 10.221, 17.63], [7.196, 4.827, 22.017], [9.388, 6.621, 17.752], [5.68, 6.603, 19.372], [0.418, 10.102, 19.392], [0.528, 10.075, 21.528], [4.324, 3.112, 17.884], [0.528, 6.576, 21.528], [8.637, 4.829, 23.542], [8.528, 8.465, 17.599], [7.192, 8.327, 22.02], [1.946, 4.824, 22.011], [1.773, 1.355, 19.873], [3.026, 4.775, 18.232], [3.183, 1.395, 18.275], [6.957, 4.886, 19.873], [4.528, 10.076, 23.118], [1.683, 8.319, 19.73], [7.182, 3.135, 18.018], [1.724, 4.753, 19.869], [8.349, 4.812, 17.827], [1.945, 1.326, 22.011], [9.781, 6.576, 23.114], [9.709, 4.734, 19.36], [5.825, 4.825, 23.487], [1.723, 6.418, 17.961], [4.528, 6.575, 23.117], [5.78, 3.075, 21.533], [8.257, 1.37, 18.209], [1.852, 3.062, 17.913], [7.471, 1.013, 16.345], [3.383, 8.326, 23.539], [1.866, 10.26, 17.884], [0.576, 1.327, 23.482], [7.17, 10.029, 18.209], [4.416, 4.958, 19.625], [9.682, 8.424, 19.409], [0.416, 3.026, 19.384], [3.056, 10.076, 21.727], [8.305, 10.077, 21.73], [5.824, 8.326, 23.492], [0.558, 9.907, 15.839], [4.655, 10.487, 17.572], [5.656, 0.247, 14.962], [6.899, 1.624, 14.752], [10.367, 3.168, 15.911], [8.292, 1.11, 13.797], [4.998, 7.547, 14.694], [9.024, 4.36, 15.808], [4.286, 0.544, 13.88], [2.903, 1.377, 14.586], [0.321, 1.541, 15.058], [9.228, 8.597, 15.671], [7.731, 4.565, 14.551], [9.735, 1.32, 19.67], [2.112, 8.502, 16.051], [7.101, 6.171, 15.025], [6.148, 10.26, 16.593], [5.758, 6.815, 16.186], [6.641, 8.487, 16.39], [7.549, 8.156, 14.336]]}, "structure_after_r2SCAN": {"cell_angstrom": [10.5, 10.5, 29.0], "elements": "O O O Si O Si Si Si Si O O O Si O O Si O O Si O Si O O Si O Si O Si O Si O O O O O Si O O Si O Si O O O O O O Si O O O O O O O Si O Si Si Si Si O Si O O O O O Si O O O O Hf O Hf Hf O O O O O O O O O Hf Hf O O O Hf O Hf O O O O Hf O Hf O O O Hf O Hf Hf O O O O Hf Hf Hf O Hf Hf O Hf O O O Hf Hf Hf O O O Hf O Hf O O O O O O O O Hf O O O Ho O O Al Al O O O Al O O O Al O O O Al Al O Ho", "tags": "10100111100101111100001100001000111111010101001000010001111010110101010022122122122221112121112222212211211121221221111211112212122111212111122211111111111111111111", "positions_angstrom": [[2.503, 5.74, 10.587], [8.64, 5.703, 7.737], [1.942, 9.729, 9.314], [5.654, 4.928, 6.927], [6.681, 10.021, 9.037], [5.403, 0.435, 8.909], [8.884, 0.806, 12.278], [2.576, 7.188, 11.345], [1.607, 4.858, 9.514], [6.353, 4.644, 8.374], [8.553, 8.902, 7.619], [9.86, 1.862, 11.545], [1.719, 0.686, 8.718], [7.531, 0.64, 11.368], [6.83, 5.778, 11.426], [10.018, 8.626, 11.366], [4.355, 9.768, 8.473], [9.77, 9.853, 12.483], [2.967, 1.622, 6.149], [2.766, 3.223, 5.838], [8.082, 9.222, 9.116], [2.188, 3.916, 8.207], [7.417, 7.876, 9.868], [0.822, 2.452, 11.176], [8.873, 7.211, 5.59], [7.969, 4.474, 8.584], [9.904, 9.843, 5.578], [2.728, 4.519, 6.792], [8.663, 4.458, 12.766], [0.227, 0.651, 6.119], [0.451, 7.987, 6.959], [4.494, 1.259, 5.656], [6.729, 3.14, 11.309], [9.483, 9.353, 9.998], [8.528, 4.46, 10.069], [3.218, 8.798, 9.059], [1.492, 1.573, 10.014], [6.195, 8.047, 12.39], [8.563, 2.838, 6.196], [1.732, 2.387, 12.512], [8.208, 5.837, 6.166], [5.138, 1.155, 10.318], [2.876, 1.287, 7.743], [5.38, 1.565, 12.833], [8.455, 3.114, 7.81], [5.592, 3.574, 6.062], [1.83, 3.704, 14.868], [9.53, 8.482, 6.405], [0.432, 0.506, 7.734], [6.58, 5.996, 6.119], [1.726, 0.815, 5.457], [0.994, 7.906, 11.456], [4.114, 5.325, 7.053], [0.811, 6.047, 8.746], [7.326, 1.817, 5.781], [7.233, 7.324, 11.368], [4.298, 9.437, 13.454], [1.878, 2.273, 14.128], [4.749, 7.909, 13.349], [1.43, 6.865, 7.494], [6.184, 1.629, 11.476], [1.761, 5.754, 6.342], [7.717, 4.407, 11.488], [0.742, 3.917, 10.495], [8.563, 4.352, 5.51], [3.437, 7.088, 12.708], [5.712, 1.647, 7.894], [3.56, 8.157, 10.483], [5.797, 2.002, 6.323], [8.816, 7.614, 11.97], [2.737, 7.598, 8.124], [9.898, 2.016, 5.815], [9.306, 3.211, 21.535], [10.78, 10.21, 22.92], [6.997, 3.602, 14.8], [10.782, 3.21, 22.92], [2.943, 8.46, 21.817], [7.906, 8.331, 19.68], [1.576, 4.958, 23.287], [4.056, 6.71, 21.532], [10.54, 3.031, 17.443], [6.777, 6.712, 21.338], [9.635, 1.462, 23.348], [4.384, 4.96, 23.346], [9.304, 6.713, 21.536], [5.276, 6.703, 17.324], [6.567, 3.232, 19.232], [3.798, 8.322, 17.676], [1.575, 8.461, 23.29], [7.815, 6.662, 17.442], [6.776, 10.21, 21.339], [6.433, 10.062, 19.349], [5.401, 1.416, 19.51], [1.244, 6.723, 19.164], [1.53, 3.21, 21.332], [6.824, 1.46, 23.295], [4.058, 3.21, 21.532], [9.636, 8.462, 23.349], [5.53, 3.209, 22.922], [7.9, 1.461, 19.681], [8.193, 1.462, 21.824], [4.383, 1.461, 23.345], [5.338, 8.38, 19.321], [10.405, 10.349, 17.532], [8.195, 4.961, 21.822], [10.373, 6.681, 17.623], [6.606, 6.747, 19.183], [1.249, 10.279, 19.199], [1.527, 10.209, 21.333], [5.198, 3.197, 17.688], [1.528, 6.711, 21.333], [9.636, 4.963, 23.347], [9.29, 8.44, 17.63], [8.191, 8.462, 21.825], [2.945, 4.959, 21.817], [2.72, 1.498, 19.714], [3.956, 4.898, 18.081], [3.995, 1.532, 18.094], [7.956, 5.083, 19.611], [5.527, 10.21, 22.923], [2.63, 8.538, 19.464], [8.023, 3.278, 17.88], [2.693, 4.897, 19.699], [9.204, 4.974, 17.832], [2.944, 1.461, 21.816], [10.78, 6.711, 22.92], [10.664, 4.876, 19.286], [6.825, 4.96, 23.292], [2.723, 6.533, 17.799], [5.528, 6.709, 22.922], [6.779, 3.21, 21.338], [9.055, 1.452, 17.999], [2.728, 3.223, 17.746], [7.963, 1.231, 16.263], [4.382, 8.46, 23.344], [2.5, 10.654, 17.611], [1.575, 1.461, 23.288], [7.842, 10.059, 17.927], [5.4, 5.029, 19.441], [10.621, 8.522, 19.225], [1.301, 3.17, 19.21], [4.055, 10.211, 21.532], [9.304, 10.211, 21.536], [6.823, 8.46, 23.297], [1.307, 10.082, 15.773], [5.223, 10.259, 17.529], [5.834, 0.746, 15.161], [7.187, 1.92, 14.811], [10.819, 3.328, 15.712], [8.349, 1.119, 13.732], [5.199, 7.186, 14.688], [9.524, 4.518, 15.66], [4.571, 0.54, 13.96], [2.994, 1.156, 14.518], [0.529, 1.661, 14.918], [9.988, 8.678, 15.669], [8.207, 4.758, 14.449], [10.631, 1.493, 19.477], [2.823, 8.653, 16.066], [7.783, 6.461, 14.734], [6.72, 10.378, 16.437], [6.482, 7.026, 15.906], [7.147, 8.751, 15.86], [8.496, 8.433, 14.217]]}, "notes_on_the_results": {"known_limit": "Where our DFT code holds a lanthanide's 4f shell in the core, it uses pslibrary's PAW files with an added f projector. That projector was set by agreement with VASP, so a repeat in VASP isn't wholly independent. "}, "run_times": ["melt and quench of 2 cells with the learned potential PET-MAD, 64 runs (164 atoms): 3,241 to 6,886 s each on 4 vCPUs (AMD EPYC, Intel Xeon).", "r²SCAN relaxation in our DFT code, 128 runs (164 atoms): 120 to 968 s each on 16 vCPUs (AMD EPYC, Intel Xeon).", "HSE06 single point in our DFT code, 4 runs (164 atoms): 566 to 756 s each on 16 vCPUs (AMD EPYC, Intel Xeon)."]}